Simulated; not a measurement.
{"formula": "Ru2TiSn", "space_group": "Fm-3m", "property": "relaxed structure and ground state", "method": {"name": "r²SCAN", "program": "ABINIT 10.8.3", "in_general": "The crystal is relaxed with density functional theory in ABINIT, a plane-wave PAW code, using r²SCAN, a meta-GGA functional, with spin. DFT starts from a learned potential's guess (PET-MAD or PET-OMat) where that lies near the starting structure, and from the starting structure too where the guess goes far. A few collinear magnetic orders are tried wherever a moment survives, and the relaxation keeps the starting symmetry unless such an order lowers it. All this is at 0 K, for perfectly ordered crystals, without zero-point energy, spin–orbit coupling, a Hubbard U or long-range dispersion forces. ABINIT's PAW files are the JTH set, which was made with PBE."}, "structure": {"cell": {"a": 6.26}, "sites": [["Ru", "8c", 0.25, 0.25, 0.25], ["Ti", "4a", 0, 0, 0], ["Sn", "4b", 0.5, 0.5, 0.5]], "relaxed_in": "r²SCAN", "starting_structure": "a calculated one from the Materials Cloud three-dimensional crystals database, as copied in the data set Massive Atomic Diversity", "before_relaxation": {"space_group": "Fm-3m", "cell": {"a": 6.216}, "sites": [["Ru", "8c", 0.25, 0.25, 0.25], ["Ti", "4a", 0, 0, 0], ["Sn", "4b", 0.5, 0.5, 0.5]]}}, "values": {"volume_Å3_per_atom": 15.34, "density_g_per_cm3": 9.98, "formation_energy_eV_per_atom": -0.649, "band_gap_eV": 0.11, "least_direct_gap_eV": 0.2, "magnetic_order": "none"}, "notes_on_the_results": {"notes": ["Relaxed Ru₂TiSn: space group Fm-3m, 4 atoms in the primitive cell, 15.34 Å³ per atom, 9.98 g/cm³", "Neighbours: Ru has 4 Ti at 2.71 Å, 4 Sn at 2.71 Å and 6 Ru at 3.13 Å. Ti has 8 Ru at 2.71 Å and 6 Sn at 3.13 Å. Sn has 8 Ru at 2.71 Å and 6 Ti at 3.13 Å.", "Formation energy: −0.649 eV per atom, from hcp Ru (space group P6_3/mmc), ω-Ti (space group P6/mmm, lower in r²SCAN than its usual form) and grey Sn (space group Fd-3m).", "Magnetism: no moments survive from a start with parallel spins.", "Band gap (r²SCAN): 0.11 eV, indirect, from Γ to X. The least direct gap is 0.20 eV, at Γ."]}, "run_times": {"this_calculation": ["ABINIT, r²SCAN single point, 3 runs (4 atoms): from 49 s (7×7×7 k-mesh) to 76 s (4×4×4 k-mesh, spin-polarised, light settings) on 16 vCPUs (AMD EPYC), summing to 3.0 min.", "The learned potential PET-OMat, finite-difference Hessian to precondition DFT's relaxation (4 atoms): 8 s on 4 vCPUs (Intel Xeon).", "ABINIT, r²SCAN relaxation (4 atoms, 6×6×6 k-mesh, 2 steps): 67 s on 16 vCPUs (AMD EPYC).", "ABINIT, r²SCAN single point with band energies (4 atoms, 7×7×7 k-mesh, bands at 83 k-points): 93 s on 16 vCPUs (AMD EPYC).", "Together these used 91 vCPU-minutes."]}}